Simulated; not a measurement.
{"material": "Tl(0001) on B-ended ScB₂(11−21) (aluminium diboride structure)", "family": "metal films on borides", "design": {"metal": "Tl(0001)", "substrate": "ScB2(11-21):B"}, "interface": "Tl(0001) on B-ended ScB₂(11−21) (aluminium diboride structure)", "metal_structure": "hcp", "model": "A clean film on a clean face, at 0 K. It is strained to a common cell with at least six of its atoms to a layer, and never to a smaller one or a multiple of that, even where the two lattices match, so it usually meets the face at many different sites. The work of adhesion is the work to part them, or twice the metal's surface energy if that is less. The contact angle follows from it by the Young–Dupré equation.", "method": "r²SCAN+rVV10 with PAW at 450 eV, in the DFT code. The learned potential PET-MAD searched for the face's reconstruction and the film's placing, and DFT relaxed the lowest that it found, with the ceramic's lower half held and the film's outer layers rigid. There is no dipole correction. Each material's crystal and surface energy, and an insulator's band edges, were calculated once beforehand, and aren't among this design's timed runs.", "check_against_measurements": {"summary": "The work of adhesion was compared with published wetting, mostly read at second hand (Samsonov 1973, Passerone 2006 and 2007, and others). Nearly all is of liquid drops, whose works were divided by 0.78, the median ratio of the liquids' measured tensions to the calculated surface energies. On 18 pairs, changes were 1.21 J/m² off, against 1.36 for predicting none. All 18 were calculated to wet fully, though 13 were measured at over 90°, perhaps on oxidised faces. Each value is then twice the metal's surface energy, whatever the substrate. With one disputed pair, Cu on TiB₂, the method is no better than predicting no change. The height is unchecked. Those pairs are all on TiB₂, ZrB₂ and HfB₂, so the other borides are unchecked, as are films of Sb, Bi and compounds.", "properties": {"work of adhesion": {"bar": "missed, with an error in a change of 1.21 J/m² where at most 0.45 was allowed, and 55% of signs right where 80% were needed", "least_change_taken_as_resolved": "1.3 J/m²"}}}, "warnings": ["This face's ending names its highest atoms, or an ionic crystal's highest cation, which needn't make up its whole outer plane."], "work_of_adhesion_J_per_m2": 0.94, "work_to_part_J_per_m2": 1.43, "work_to_part_before_sides_relax_J_per_m2": 1.74, "work_to_part_by_PET_MAD_J_per_m2": 1.32, "given_back_as_sides_relax_J_per_m2": {"film": 0.17, "ceramic": 0.15}, "contact_angle_degrees": 0, "metal_surface_energy_J_per_m2": 0.47, "ceramic_surface_energy_mean_of_both_faces_J_per_m2": 3.21, "first_layer_above_highest_ceramic_atom_angstrom": 2.14, "first_layer_to_nearest_ceramic_atom": {"Tl–B": {"least_angstrom": 2.43, "mean_angstrom": 2.58, "film_atoms": 8, "film_atoms_near_the_least": 8, "near_means_within_angstrom": 0.35}, "Tl–Sc": {"least_angstrom": 3.04, "mean_angstrom": 3.23, "film_atoms": 8, "film_atoms_near_the_least": 6, "near_means_within_angstrom": 0.35}}, "in_the_top_angstrom_of_a_cell_of_the_bare_face": "2 B and 1 Sc", "area_angstrom2": 83.8, "film_principal_strains": [0.0241, -0.03], "angle_as_laid_between_film_shortest_in_plane_bond_and_face_shortest_repeat_degrees": 9.4, "k_mesh": [3, 3, 1], "crystals": ["ScB₂ is indexed in P6/mmm, with a = 3.139 Å, c = 3.518 Å, as DFT relaxed it. It started from the Crystallography Open Database's entry 1510831, which PET-MAD relaxed first."], "structure_relaxed_by_PET_MAD": {"cell_angstrom": [[1.556, 8.885, 0.0], [-9.43, 0.0, 0.0], [0.0, 0.0, 29.416]], "elements": ["B", "B", "B", "B", "B", "B", "B", "B", "Sc", "Sc", "Sc", "Sc", "B", "B", "B", "B", "B", "B", "B", "B", "Sc", "Sc", "Sc", "Sc", "B", "B", "B", "B", "B", "B", "B", "B", "Sc", "Sc", "Sc", "Sc", "B", "B", "B", "B", "B", "B", "B", "B", "Sc", "Sc", "Sc", "Sc", "B", "B", "B", "B", "B", "B", "B", "B", "Sc", "Sc", "Sc", "Sc", "B", "B", "B", "B", "B", "B", "B", "B", "Sc", "Sc", "Sc", "Sc", "Tl", "Tl", "Tl", "Tl", "Tl", "Tl", "Tl", "Tl", "Tl", "Tl", "Tl", "Tl", "Tl", "Tl", "Tl", "Tl", "Tl", "Tl", "Tl", "Tl", "Tl", "Tl", "Tl", "Tl", "Tl", "Tl", "Tl", "Tl", "Tl", "Tl", "Tl", "Tl"], "positions_angstrom": [[0.377, 8.702, 13.199], [-2.768, 4.253, 13.162], [-4.303, 8.742, 13.162], [-7.463, 4.288, 13.187], [-1.807, 5.577, 13.188], [-4.921, 1.171, 13.157], [-6.548, 5.631, 13.195], [-0.251, 1.15, 13.182], [-2.034, 8.092, 12.723], [-5.186, 3.667, 12.703], [-6.748, 8.121, 12.725], [-0.478, 3.635, 12.72], [-0.777, 6.102, 11.942], [-3.906, 1.677, 11.911], [-5.49, 6.12, 11.945], [-8.63, 1.666, 11.945], [0.256, 7.555, 11.956], [-2.884, 3.126, 11.901], [-4.453, 7.575, 11.939], [-7.605, 3.127, 11.957], [-7.886, 5.568, 11.201], [-1.591, 1.118, 11.191], [-3.167, 5.566, 11.19], [-6.308, 1.131, 11.189], [1.308, 7.958, 10.512], [-1.827, 3.516, 10.497], [-3.405, 7.962, 10.506], [-6.549, 3.525, 10.508], [-0.792, 4.984, 10.507], [-3.928, 0.541, 10.501], [-5.507, 4.99, 10.509], [-8.645, 0.545, 10.51], [-1.056, 7.404, 9.785], [-4.197, 2.963, 9.773], [-5.774, 7.406, 9.782], [0.52, 2.962, 9.783], [0.244, 5.374, 9.064], [-2.892, 0.932, 9.064], [-4.471, 5.374, 9.064], [-7.607, 0.932, 9.064], [-8.141, 6.855, 9.064], [-1.846, 2.412, 9.064], [-3.426, 6.855, 9.064], [-6.562, 2.412, 9.064], [-6.81, 4.807, 8.363], [-0.516, 0.364, 8.363], [-2.096, 4.807, 8.363], [-5.231, 0.364, 8.363], [-2.374, 7.225, 7.606], [-5.509, 2.782, 7.606], [-7.089, 7.225, 7.606], [-0.794, 2.782, 7.606], [-1.332, 8.702, 7.607], [-4.467, 4.26, 7.607], [-6.047, 8.702, 7.607], [0.248, 4.26, 7.607], [-0.017, 6.668, 6.86], [-3.152, 2.225, 6.86], [-4.732, 6.668, 6.86], [-7.867, 2.225, 6.86], [-8.063, 4.654, 6.289], [-1.768, 0.211, 6.289], [-3.348, 4.654, 6.289], [-6.483, 0.211, 6.289], [-7.085, 6.038, 6.289], [-0.79, 1.596, 6.289], [-2.37, 6.038, 6.289], [-5.505, 1.596, 6.289], [-2.589, 8.483, 5.5], [-5.724, 4.04, 5.5], [-7.304, 8.483, 5.5], [-1.009, 4.04, 5.5], [-4.607, 9.257, 15.543], [-2.404, 14.97, 14.716], [-1.735, 11.361, 14.996], [-7.841, 10.607, 15.533], [-7.205, 6.928, 15.487], [-5.126, 12.507, 15.518], [-10.271, 8.3, 15.525], [-8.372, 13.958, 15.445], [-3.086, 10.482, 18.277], [-2.507, 7.151, 18.183], [-0.381, 12.69, 18.214], [-6.46, 11.584, 18.405], [-5.888, 8.222, 18.395], [-3.635, 13.826, 18.191], [-9.172, 9.388, 18.376], [-8.596, 6.018, 18.383], [-4.002, 8.475, 21.157], [-1.85, 14.028, 21.157], [-1.255, 10.696, 21.157], [-7.344, 9.585, 21.157], [-6.748, 6.254, 21.157], [-4.597, 11.807, 21.157], [-10.09, 7.364, 21.157], [-7.939, 12.917, 21.157], [-3.285, 10.326, 23.916], [-2.69, 6.994, 23.916], [-0.538, 12.547, 23.916], [-6.626, 11.436, 23.916], [-6.031, 8.105, 23.916], [-3.88, 13.658, 23.916], [-9.373, 9.215, 23.916], [-8.778, 5.883, 23.916]]}, "structure_relaxed_by_DFT": {"cell_angstrom": [[1.556, 8.885, 0.0], [-9.43, 0.0, 0.0], [0.0, 0.0, 29.416]], "elements": ["B", "B", "B", "B", "B", "B", "B", "B", "Sc", "Sc", "Sc", "Sc", "B", "B", "B", "B", "B", "B", "B", "B", "Sc", "Sc", "Sc", "Sc", "B", "B", "B", "B", "B", "B", "B", "B", "Sc", "Sc", "Sc", "Sc", "B", "B", "B", "B", "B", "B", "B", "B", "Sc", "Sc", "Sc", "Sc", "B", "B", "B", "B", "B", "B", "B", "B", "Sc", "Sc", "Sc", "Sc", "B", "B", "B", "B", "B", "B", "B", "B", "Sc", "Sc", "Sc", "Sc", "Tl", "Tl", "Tl", "Tl", "Tl", "Tl", "Tl", "Tl", "Tl", "Tl", "Tl", "Tl", "Tl", "Tl", "Tl", "Tl", "Tl", "Tl", "Tl", "Tl", "Tl", "Tl", "Tl", "Tl", "Tl", "Tl", "Tl", "Tl", "Tl", "Tl", "Tl", "Tl"], "positions_angstrom": [[0.385, 8.699, 13.179], [-2.774, 4.231, 13.161], [-4.293, 8.73, 13.171], [-7.451, 4.292, 13.186], [-1.802, 5.558, 13.192], [-4.898, 1.156, 13.164], [-6.548, 5.636, 13.176], [-0.252, 1.153, 13.17], [-2.026, 8.079, 12.731], [-5.201, 3.663, 12.702], [-6.737, 8.13, 12.732], [-0.474, 3.63, 12.736], [-0.816, 6.109, 11.904], [-3.94, 1.684, 11.878], [-5.522, 6.138, 11.91], [-8.664, 1.678, 11.906], [0.228, 7.587, 11.908], [-2.913, 3.15, 11.866], [-4.477, 7.607, 11.902], [-7.632, 3.157, 11.919], [-7.902, 5.573, 11.203], [-1.601, 1.124, 11.182], [-3.176, 5.57, 11.194], [-6.314, 1.134, 11.193], [1.301, 7.964, 10.496], [-1.831, 3.521, 10.483], [-3.408, 7.964, 10.488], [-6.551, 3.528, 10.498], [-0.8, 4.988, 10.492], [-3.933, 0.541, 10.483], [-5.513, 4.994, 10.499], [-8.647, 0.546, 10.496], [-1.061, 7.403, 9.786], [-4.202, 2.963, 9.778], [-5.778, 7.41, 9.786], [0.514, 2.963, 9.79], [0.244, 5.374, 9.064], [-2.892, 0.932, 9.064], [-4.471, 5.374, 9.064], [-7.607, 0.932, 9.064], [-8.141, 6.855, 9.064], [-1.846, 2.412, 9.064], [-3.426, 6.855, 9.064], [-6.562, 2.412, 9.064], [-6.81, 4.807, 8.363], [-0.516, 0.364, 8.363], [-2.096, 4.807, 8.363], [-5.231, 0.364, 8.363], [-2.374, 7.225, 7.606], [-5.509, 2.782, 7.606], [-7.089, 7.225, 7.606], [-0.794, 2.782, 7.606], [-1.332, 8.702, 7.607], [-4.467, 4.26, 7.607], [-6.047, 8.702, 7.607], [0.248, 4.26, 7.607], [-0.017, 6.668, 6.86], [-3.152, 2.225, 6.86], [-4.732, 6.668, 6.86], [-7.867, 2.225, 6.86], [-8.063, 4.654, 6.289], [-1.768, 0.211, 6.289], [-3.348, 4.654, 6.289], [-6.483, 0.211, 6.289], [-7.085, 6.038, 6.289], [-0.79, 1.596, 6.289], [-2.37, 6.038, 6.289], [-5.505, 1.596, 6.289], [-2.589, 8.483, 5.5], [-5.724, 4.04, 5.5], [-7.304, 8.483, 5.5], [-1.009, 4.04, 5.5], [-4.816, 9.327, 15.483], [-2.381, 14.998, 14.79], [-1.771, 11.387, 14.999], [-7.892, 10.739, 15.483], [-7.242, 6.857, 15.448], [-5.076, 12.491, 15.541], [-10.229, 8.366, 15.508], [-8.441, 14.004, 15.427], [-3.017, 10.352, 18.091], [-2.518, 7.054, 18.001], [-0.394, 12.566, 18.09], [-6.458, 11.461, 18.322], [-5.826, 8.054, 18.312], [-3.606, 13.671, 18.13], [-9.066, 9.279, 18.251], [-8.621, 5.914, 18.242], [-3.989, 8.504, 20.937], [-1.837, 14.057, 20.937], [-1.242, 10.725, 20.937], [-7.33, 9.614, 20.937], [-6.735, 6.283, 20.937], [-4.584, 11.836, 20.937], [-10.077, 7.393, 20.937], [-7.926, 12.946, 20.937], [-3.272, 10.355, 23.696], [-2.676, 7.023, 23.696], [-0.525, 12.576, 23.696], [-6.613, 11.466, 23.696], [-6.018, 8.134, 23.696], [-3.867, 13.687, 23.696], [-9.36, 9.244, 23.696], [-8.765, 5.912, 23.696]]}, "work_of_adhesion_is_capped": "The calculated work to part is larger than the metal's own work of cohesion, so the work of adhesion is the latter. The work to part is the interface's, and a margin of under about 0.1 J/m² doesn't settle which would break first.", "run_times": ["search of a film's placings with PET-MAD (104 atoms): 57 s on 16 vCPUs (AMD EPYC).", "r²SCAN+rVV10 relaxation of a slab, 5 runs (32 to 104 atoms): 40 to 219 s each on 16 vCPUs (AMD EPYC)."]}